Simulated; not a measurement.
{"formula": "Pd5Bi2Sb2", "space_group": "C2/m", "property": "Bader charges", "method": {"name": "r²SCAN, with Bader's analysis of the density", "program": "our DFT code", "known_error": "In our tests on over 100 crystals, our DFT code's and VASP's mean charges of an element differed by 0.01 e in the median, and by about 0.3 e at most, in perchlorates, where our DFT code's match a calculation with all the electrons."}, "notes": ["A Bader charge is not an oxidation state: in a salt it's usually smaller, and in an alloy it also counts how the atoms share the space.", "Our own script averages the atoms' charges, and gives any maximum of the density on a bond between two like atoms of a non-metal or metalloid to those atoms.", "Electrons between the atoms, as in an electride, count as an atom's unless the density has a maximum there.", "The values leave out spin–orbit coupling."], "caution": "The crystal's structure or ground state is in some doubt; see the notes after the results.", "structure": {"cell": {"a": 14.669, "b": 3.42, "c": 8.104, "beta": 118.38}, "sites": [["Pd", "2a", 0, 0, 0], ["Pd", "4i", 0.1365, 0, 0.7389], ["Pd", "4i", 0.2158, 0, 0.3266], ["Bi", "4i", 0.4224, 0, 0.6042], ["Sb", "4i", 0.346, 0, 0.9737]], "relaxed_in": "r²SCAN", "starting_structure": "a calculated one from the Alexandria database"}, "values": {"mean_charges_e": {"Pd": -0.33, "Bi": 0.41, "Sb": 0.41}, "mean_basin_volumes_Å3": {"Pd": 18.5, "Bi": 23.3, "Sb": 19.8}}, "ground_state": {"method": "r²SCAN", "program": "our DFT code", "energy_above_hull_meV_per_atom": 134, "magnetic_order": "none"}, "notes_on_the_results": {"notes": ["The remaining notes are on the crystal's structure and ground state.", "Started from a learned potential's guess instead, DFT relaxes the crystal into another form, with space group C2/m and 20.64 Å³ per atom, which is 36 meV per atom lower, and which the energy above the hull doesn't count."]}, "run_times": {"this_property": ["Our DFT code, r²SCAN single point with Bader charges (9 atoms, 540 k-points): 17 s on 16 vCPUs (AMD EPYC)."]}}